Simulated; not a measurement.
{"formula": "Zr3Ti2Ge3", "space_group": "P6_3/mcm", "property": "Bader charges", "method": {"name": "r²SCAN, with Bader's analysis of the density", "program": "our DFT code", "known_error": "In our tests on over 100 crystals, our DFT code's and VASP's mean charges of an element differed by 0.01 e in the median, and by about 0.3 e at most, in perchlorates, where our DFT code's match a calculation with all the electrons."}, "notes": ["A Bader charge is not an oxidation state: in a salt it's usually smaller, and in an alloy it also counts how the atoms share the space.", "Our own script averages the atoms' charges, and gives any maximum of the density on a bond between two like atoms of a non-metal or metalloid to those atoms.", "Electrons between the atoms, as in an electride, count as an atom's unless the density has a maximum there."], "values": {"mean_charges_e": {"Zr": 1.15, "Ti": 1.06, "Ge": -1.86}, "mean_basin_volumes_Å3": {"Zr": 17.1, "Ti": 11.7, "Ge": 23.5}}, "structure": {"cell": {"a": 7.882, "c": 5.393}, "sites": [["Zr", "6g", 0.2522, 0, 0.25], ["Ti", "4d", "1/3", "2/3", 0], ["Ge", "6g", 0.604, 0, 0.25]], "relaxed_in": "r²SCAN", "starting_structure": "a calculated one from the Open Quantum Materials Database"}, "ground_state": {"method": "r²SCAN", "program": "our DFT code", "energy_above_hull_meV_per_atom": 0, "magnetic_order": "none"}, "run_times": {"this_property": ["Our DFT code, r²SCAN single point with Bader charges (16 atoms, 441 k-points): 43 s on 4 vCPUs (AMD EPYC)."]}}